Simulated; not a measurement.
{"formula": "Y2CoGa8", "space_group": "P4/mmm", "property": "surface energy and work function", "of": {"face": "(1 0 1)", "terminations": ["Ga, with Ga at 0.45 Å and Y at 0.76 Å beneath it as cut", "Ga, with Y at 0.31 Å beneath it as cut"]}, "method": {"name": "r²SCAN on a slab", "program": "dft", "known_error": "In our r²SCAN tests, work functions were 0.2 eV too low on average and up to 0.7 (37 faces of 16 crystals), and five elements' mean surface energies within 21% of measurement; compounds' are untested."}, "notes": ["The slab has no spin, so any moment that Co would take up at the face is left out.", "The surface stress is rough: in our test on one face of a metal, it went from 0.8 to 1.9 N/m with the mesh and the thickness.", "The cut breaks 22.2 Ga–Ga (2.54 to 3.03 Å), 20.2 Y–Ga (2.97 to 3.00 Å) and 4.0 Co–Ga (2.46 Å) bonds per nm², for the two new faces together.", "The slab's two sides differ, so its energy and stress are their means, and any pair of numbers is in the order of the terminations.", "The slab is bare and stoichiometric. A learned potential (PET-OMat) chose its cut and starting positions, from which r²SCAN relaxed it, with its middle held. A reconstruction may have been missed, and no other thickness was tried.", "The remaining notes are on the crystal's structure and ground state.", "r²SCAN puts the magnetic metals Cr, Fe and Co too low in energy beside many of their compounds, so one that has been made can seem unstable, most of all where that element is among its competing phases."], "caution": "Some of these results are doubtful; see the notes after them.", "structure": {"cell": {"a": 4.206, "c": 11.024}, "sites": [["Y", "2g", 0, 0, 0.3055], ["Co", "1a", 0, 0, 0], ["Ga", "2e", 0, 0.5, 0.5], ["Ga", "2h", 0.5, 0.5, 0.3017], ["Ga", "4i", 0, 0.5, 0.1151]], "relaxed_in": "r²SCAN", "starting_structure": "a calculated one from the Materials Project", "slab": {"atoms": 33, "thickness_A": 11.8, "surface_cell": {"a": 4.21, "b": 11.8, "gamma": 90.0}}}, "values": {"mean_surface_energy_J_per_m2": 1.26, "work_function_eV": [4.02, 3.4], "mean_tensile_surface_stress_averaged_over_directions_N_per_m": 1.4, "outer_atoms_move_out_from_slab_middle_A": [{"Ga": -0.21}, {"Ga": -0.04}]}, "ground_state": {"method": "r²SCAN", "program": "dft", "energy_above_hull_meV_per_atom": 21, "magnetic_order": "none"}, "notes_on_the_results": {"notes": ["Another cut of this face, which the learned potential puts about as low or lower, wasn't calculated to the end or failed a check."]}, "run_times": {"this_property": ["The learned potential PET-OMat, first guess at the structure, which DFT may not use (11 atoms): 8 s on 4 vCPUs (Intel Xeon).", "The learned potential PET-OMat, screening and relaxations of candidate slabs, 3 runs (at most 112 atoms): from 48 s (1 face) to 6.2 min (12 faces) on 16 vCPUs, summing to 10 min.", "r²SCAN relaxation in a fixed cell, 4 runs (cell with vacuum): from 47 s (33 atoms, 36 k-points, 5 steps) to 4.9 min (66 atoms, 20 k-points, 13 steps) on 16 vCPUs (AMD EPYC), summing to 8.3 min.", "r²SCAN single point, 8 runs: from 23 s (11 atoms, 1,105 k-points) to 1.7 min (66 atoms, 35 k-points, cell with vacuum) on 16 vCPUs (AMD EPYC), summing to 6.7 min.", "Together these used 6.7 vCPU-hours.", "These runs were for 4 cuts of its faces together."]}}